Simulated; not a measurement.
{"formula": "Sc3NiRh2", "space_group": "P4/mmm", "property": "optical response and colour of a metal", "method": {"name": "r²SCAN", "program": "dft", "known_error": "In our tests on 21 metals, its reflectance near 633 nm missed the measured one by 4 percentage points in the median, but by 19 to 28 in copper, TiN and AuAl₂, and in an earlier test by 38 in VN."}, "notes": ["The spectrum is that of independent particles, without local fields or spin–orbit coupling. The free electrons' damping isn't calculated, but taken as 0.1 eV. The transitions between bands are smeared by 0.1 eV, and their lifetimes, which would smooth peaks and dips, are left out.", "A reflectance is a flat surface's at normal incidence, and the colour is that of its mirror reflection in daylight. They and ε are means over polarisations. The film is free-standing and has that mean ε, and the sunlight is AM1.5G. The sphere is far smaller than the wavelength, and a value for a range is a mean over photon energy. The dip is the lowest clear local minimum from 390 to 750 nm, and its place is only rough.", "The lowest plasmon is taken as the first energy at which ε₁ rises through zero with an ε₂ under 2, or under 5 if that zero is sharp. The strongest peak of energy loss can lie far higher. Over 8 eV ε₁ often grazes zero, so the plasmon can be many eV wide, and another zero could have counted. Its energy hasn't been tested against measurement."], "structure": {"cell": {"a": 3.181, "c": 9.631}, "sites": [["Sc", "1a", 0, 0, 0], ["Sc", "2g", 0, 0, 0.3378], ["Ni", "1d", 0.5, 0.5, 0.5], ["Rh", "2h", 0.5, 0.5, 0.1694]], "relaxed_in": "r²SCAN", "starting_structure": "a calculated one from the Alexandria database"}, "values": {"unscreened_plasma_energy_of_free_electrons_eV": 4.85, "least_unscreened_plasma_energy_over_polarisations_eV": 4.24, "polarisation_of_plasmon_and_onset": "along c", "lowest_plasmon_eV": 11.65, "interband_onset_eV": null, "reflectance_percent": {"450 nm": 31, "550 nm": 39, "633 nm": 54, "650 nm": 56}, "permittivity_at_633_nm": {"ε1": -4.6, "ε2": 9.4}, "dip_in_reflectance": {"wavelength_nm": 500, "reflectance_percent": 30}, "interband_ε2": {"0.5 eV": 103, "0.75 eV": 42, "1 eV": 26, "1.25 eV": 20, "1.5 eV": 13, "2 eV": 8.8, "3 eV": 7.8, "5 eV": 12}, "plasmonic_quality_−ε1/ε2_at_633_nm": 0.49, "colour_CIELAB": {"L*": 70, "a*": 11, "b*": 14, "C*": 18}, "sunlight_absorbed_by_an_opaque_piece_percent": 41, "daylight_through_a_10_nm_film_percent": 49, "width_of_hyperbolic_range_eV": 0.0, "absorption_of_a_small_sphere_in_water_um2_per_um3": {"400 to 700 nm": 22, "700 to 1350 nm": 6.4}, "mean_interband_ε2_from_800_to_2500_nm": 34}, "ground_state": {"method": "r²SCAN", "program": "dft", "energy_above_hull_meV_per_atom": 10, "magnetic_order": "none"}, "notes_on_the_results": {"notes": ["The free electrons' plasma energy is 4.85 eV (4.2 across c and 5.9 along c). The plasmon is given for light polarised along c, where the crystal conducts best. That polarisation's ε₁ first rises through zero at 2.29 eV, but with an ε₂ of 6.3 that is too damped to count as a plasmon. The lowest zero that is sharp, or has little loss, is the plasmon at 11.65 eV.", "Up to 8 eV, the mean ε₂ of the transitions between bands has a local peak of 18 at 4.4 eV. For light polarised along c, the ε₂ of the transitions between bands is already over 1 at 0.3 eV, the lowest energy that is looked at, so no onset is given. A clear window, in which it stays under 1 just above the plasmon, is looked for only where the plasmon lies under 5 eV.", "Between 0.5 and 5 eV, a small sphere of it in water absorbs with its most prominent peak at 2.23 eV, where its cross-section for each volume is 31 μm² per μm³ and ε is −0.86 + 6.5i for the polarisation that absorbs most. By 5 eV that cross-section has risen further, to 42. The sphere's plasmon needs ε₁ near −3.5 and a small ε₂.", "From 4.38 eV to 4.51 eV, ε₁ is negative for one polarisation and positive for another. But to count as hyperbolic it has to be larger in size than ε₂ in both, and no such range is 0.05 eV wide. Within that stretch it comes nearest at 4.45 eV, where ε is −1.2 + 18i across c and 1.4 + 19i along c."]}, "run_times": {"this_property": ["r²SCAN single point with independent-particle optics (6 atoms, 588 k-points, 147-point k-mesh for the optics, 104 bands, k·p interpolation between the k-points): 44 s on 4 vCPUs (AMD EPYC)."]}}